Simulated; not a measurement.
{"formula": "Sr2MnIr4Ge3", "space_group": "P-4m2", "property": "orbital make-up of the electronic states", "method": {"name": "r²SCAN, with Löwdin's projections of the states", "program": "our DFT code", "known_error": "In our tests on 61 crystals, our DFT code and VASP agreed within 0.05 eV on a centre and 1 point on a share nine times in ten, but another choice of orbitals often changes a share by 10 to 60% of itself, and typically moves a centre by 0.1 eV, or by 0.3 for an early metal's d and 0.7 for a metal's p."}, "notes": ["Our DFT code projects the states on free atoms' orbitals, made orthogonal by Löwdin's method, and our own script averages over energy, so counts and shares are approximate.", "A shell's centre is the mean energy of the middle 80% of its filled states, over all its element's atoms, and its marks are the means around their 10% and 90% points. Its count includes its share of the bonds, so a formally empty shell has one too.", "Energies are from the Fermi level, and states are counted down to −12 eV, or −17 for Ge 4s and Ge 4p. A shell may have gaps between its marks, so its centre is a mean and needn't be a level. Weight in a distant band can pull a mark far out, and the centre too.", "Densities of states are of both spins, and are converged to about 5%, except beside narrow peaks and in dips. Those at the Fermi level are averaged over about 0.1 eV, so beside a steep edge they take in its tail.", "The rest of the states lies in shells that aren't named, such as most elements' outer s, or in no orbital, as between the atoms. Most metals' empty p shells aren't projected on, so their neighbours' counts and shares take in part of that weight.", "The empty d shell of Sr is projected on for the shares, and not for the counts.", "The d shell of Sr is wide enough to take in part of the neighbours' states, so its weight at the Fermi level can be too high.", "These states are calculated without spin–orbit coupling, which would split Ir 5d.", "The remaining notes are on the crystal's structure and ground state.", "r²SCAN can give a metal moments that are too large, or that the real one lacks, and can choose the wrong order."], "structure": {"cell": {"a": 4.245, "c": 10.391}, "sites": [["Sr", "2g", 0, 0.5, 0.2504], ["Mn", "1a", 0, 0, 0], ["Ir", "1c", 0.5, 0.5, 0.5], ["Ir", "1d", 0, 0, 0.5], ["Ir", "2g", 0, 0.5, 0.8693], ["Ge", "1b", 0.5, 0.5, 0], ["Ge", "2g", 0, 0.5, 0.6255]], "relaxed_in": "r²SCAN", "starting_structure": "a calculated one from the Alexandria database"}, "values": {"filled_shells": {"Mn 3d": {"electrons_per_atom": 5.5, "centre_eV": -3.01, "lower_mark_eV": -4.5, "upper_mark_eV": -1.3}, "Ir 5d": {"electrons_per_atom": 8.3, "centre_eV": -2.87, "lower_mark_eV": -4.9, "upper_mark_eV": -1.3}, "Ge 4s": {"electrons_per_atom": 1.5, "centre_eV": -9.47, "lower_mark_eV": -10.5, "upper_mark_eV": -4.0}, "Ge 4p": {"electrons_per_atom": 3.0, "centre_eV": -3.99, "lower_mark_eV": -5.9, "upper_mark_eV": -1.0}}, "states_at_the_fermi_level_per_eV_per_atom": 0.34, "mean_states_per_eV_per_atom_in_ranges_from_the_fermi_level": {"−1.5 to 0 eV": 0.51, "−0.3 to 0 eV": 0.35, "0 to 0.3 eV": 0.37, "0 to 1.5 eV": 0.48}, "shares_at_the_fermi_level_percent": {"Ir 5d": 38, "Ge 4p": 23, "Sr 4d": 16, "Mn 3d": 6, "Ge 4s": 5, "the rest": 13}, "states_at_the_fermi_level_per_eV_per_atom_of_its_element": {"Sr 4d": 0.27, "Mn 3d": 0.2, "Ir 5d": 0.33, "Ge 4s": 0.056, "Ge 4p": 0.26}}, "ground_state": {"method": "r²SCAN", "program": "our DFT code", "energy_above_hull_meV_per_atom": 22, "magnetic_order": "antiferromagnetic"}, "notes_on_the_results": {"notes": ["Within 1.5 eV of the Fermi level the density of states, per eV and atom and averaged over about 0.1 eV, is highest (1.01) at the lower end of that range. Within 1.5 eV of the Fermi level it is lowest (0.32) at −0.60 eV."]}, "run_times": {"this_property": ["Our DFT code, r²SCAN single point with density of states, 2 runs (20 atoms, 144 k-points, 847-point k-mesh for the density of states, spin-polarised): 3.6 to 4.7 min each on 16 vCPUs (AMD EPYC).", "Of these, the runs added for the analysis of the shells (methods run: r²SCAN) used 75 vCPU-minutes.", "Of these, the runs added for the analysis of the Fermi level (methods run: r²SCAN) used 57 vCPU-minutes.", "A calculation may also rest on runs that weren't added for it."]}}